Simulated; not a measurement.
{"formula": "W2MoMnB4", "space_group": "Pmm2", "property": "Bader charges", "method": {"name": "r²SCAN, with Bader's analysis of the density", "program": "our DFT code", "known_error": "In our tests on over 100 crystals, our DFT code's and VASP's mean charges of an element differed by 0.01 e in the median, and by about 0.3 e at most, in perchlorates, where our DFT code's match a calculation with all the electrons."}, "notes": ["Sites are numbered by element in the order of the structure's list, and are given only where an element's atoms differ by 0.05 e or more.", "A Bader charge is not an oxidation state: in a salt it's usually smaller, and in an alloy it also counts how the atoms share the space.", "Our own script averages the atoms' charges, and gives any maximum of the density on a bond between two like atoms of a non-metal or metalloid to those atoms.", "Electrons between the atoms, as in an electride, count as an atom's unless the density has a maximum there.", "The values leave out spin–orbit coupling.", "The remaining notes are on the crystal's structure and ground state.", "r²SCAN can give a metal moments that are too large, or that the real one lacks, and can choose the wrong order."], "values": {"mean_charges_e": {"W": 0.82, "Mo": 0.74, "Mn": 0.75, "B": -0.78}, "charges_of_unlike_sites_e": {"B1": -0.72, "B2": -0.75, "B3": -0.85, "B4": -0.81}, "mean_basin_volumes_Å3": {"W": 13.0, "Mo": 12.2, "Mn": 9.1, "B": 8.0}}, "structure": {"cell": {"a": 3.062, "b": 3.134, "c": 8.28}, "sites": [["W", "1a", 0, 0, 0], ["W", "1b", 0, 0.5, 0.4886], ["Mo", "1c", 0.5, 0, 0.702], ["Mn", "1d", 0.5, 0.5, 0.2097], ["B", "1a", 0, 0, 0.2774], ["B", "1b", 0, 0.5, 0.792], ["B", "1c", 0.5, 0, 0.4005], ["B", "1d", 0.5, 0.5, 0.9179]], "relaxed_in": "r²SCAN", "starting_structure": "a calculated one, made by putting other elements into a structure from the Materials Project or the Crystallography Open Database and relaxing it with the learned potential PET-OMat"}, "ground_state": {"method": "r²SCAN", "program": "our DFT code", "energy_above_hull_meV_per_atom": 8, "magnetic_order": "ferromagnetic"}, "run_times": {"this_property": ["Our DFT code, r²SCAN single point with Bader charges (8 atoms, 1,024 k-points, spin-polarised): 46 s on 16 vCPUs (AMD EPYC)."]}}